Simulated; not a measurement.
{"material": "La on CdS(0001)", "family": "semiconductors under one contact", "design": {"semiconductor": "CdS", "face": "(0001)", "contact": "La"}, "name": "La on CdS(0001)", "semiconductor": "CdS", "semiconductor_face": "(0001)", "contact": "La", "contact_structure": "fcc", "contact_space_group": "Fm-3m", "spin": "none, so any magnetic order is left out", "terminating_element": null, "segregated_element": null, "method": "Periodic cells of alternating semiconductor and contact, each with two interfaces and its own orientation of the contact, which takes the strain. The learned potential PET-MAD chose each cell's endings and arrangement. Our DFT code then relaxed all but the semiconductor's middle in r²SCAN (PAW, 480 eV). A barrier joins r²SCAN's Fermi level to the bulk's HSE06 band edges through the electrostatic potential in that middle, with spin–orbit coupling in the valence edge. It is the named face's, and the interface energy is the mean of that face's and the opposite one's. The interface energy is against the bulk semiconductor and the strained contact, whose strain energy is the learned potential's, at the chemical potentials given, which are in the middle of any range that is left free, and against the pure element for any added atoms. That with no reservoir has each cell at the potentials that favour it least, of those that the two crystals allow. A relaxation has settled once its forces are under 0.12 eV/Å and the next step promises under 0.03 eV, or once they are under 0.35 eV/Å and two steps have gained under 0.03 eV.", "check_against_measurements": {"summary": "The calculated electron barriers were compared with 84 published values, for cleanly laid metals and a few silicides on 16 semiconductors, and their difference between two semiconductors under one contact was 0.42 eV off (root mean square), or 0.38 eV without two partly finished cases. Diamond, SiC, GaN and ZnO were then set aside, as their barriers had been 0.6 to 1.2 eV off in separate checks of changing the contact, and on the other eleven it was 0.30 eV off, against 0.58 eV for predicting none, with barriers that were 0.16 eV too low on average, and nearly 0.4 eV on ZnS, ZnTe and CdTe. The difference between two contacts on one III–V crystal was worse than predicting none, and so was that between two nitrides or other such compounds on Si or Ge. On Ge, counting a later comparison, six of the seven contacts that were calculated under 0.35 eV measure 0.49 to 0.60. The ordered alloys, InAs, GaSb, AlSb, AlP, BP, BAs, BeTe, CdSe, the polar faces of CdS, compound contacts on any of these but Si and Ge, hole barriers, interface energies and the effect of changing the face are unchecked.", "properties": {"electron barrier": {"bar": "missed, with an error in a change of 0.42 eV, against a bar of 0.40 and 1.50 for predicting no change, once two partly finished cases are counted", "least_change_taken_as_resolved": "0.45 eV"}}, "failed": {"a barrier's change between two contacts on one III–V crystal": "an error in a change of 0.22 eV, against a bar of 0.40 and 0.17 for predicting no change", "a barrier's change between two nitrides or other such compounds on Si or Ge": "an error in a change of 0.36 eV, against a bar of 0.40 and 0.26 for predicting no change"}}, "notes": ["on this polar face the barrier is rough, as the potential's slope in the semiconductor's middle is followed in a straight line to the face", "every interface is clean and at 0 K; the search lets the outer 3 to 4 Å of each crystal mix, which for a reactive metal can take up most or all of the contact, as that may be only 11 Å thick", "the search is short and can miss the lowest arrangement, and the barriers have no image lowering or band bending", "the k-mesh is shifted to leave out the zone's centre, so states at a band's very edge aren't sampled; a negative barrier means that the Fermi level lies in the band, and its size is rough", "VASP supplied the band edges' small steps from the k-mesh to the true extrema, and the spin–orbit shift", "the search could add or remove outer atoms, so the element that meets the contact needn't be the one that usually ends this face"], "caution": "Some of these results are doubtful; see the notes after them.", "electron_barrier_eV": -0.33, "hole_barrier_eV": 2.5, "hse06_band_gap_eV": 2.16, "interface_energy_J_per_m2": -4.65, "interface_energy_with_no_reservoir_J_per_m2": -3.79, "values_are": "means over the cells", "cells_without_a_result": 0, "barrier_standard_error_eV": 0.14, "barrier_standard_error_is": "from the 0.14 eV by which such a contact's cells usually scatter", "chemical_potentials_against_the_elements_eV": {"Cd": -0.81, "S": -0.81, "La": 0.0}, "cells": [{"contact_face": "(111)", "contact_strains_percent": [-3.4, -3.4], "area_angstrom2": 45.2, "formula": "Cd21La20S27", "electron_barrier_eV": -0.33, "hole_barrier_eV": 2.5, "interface_energy_J_per_m2": -4.65, "rough_electron_barrier_at_the_opposite_face_eV": 0.23, "depth_of_the_deepest_atom_whose_bonding_differs_from_the_bulks_angstrom": 6.8, "k_mesh": [4, 4, 1], "largest_force_eV_per_angstrom": 0.103, "relaxation_settled": true, "thickest_mixed_layer_angstrom": 5.0, "contact_atoms": 20, "contact_atoms_over_3.6_angstrom_from_the_semiconductors": 5, "structure_from_the_learned_potential": {"lattice_angstrom": [[0.0, 7.223, 0.0], [-6.256, -3.612, 0.0], [-1.222, 1.808, 40.928]], "species": ["S", "S", "S", "La", "La", "La", "S", "S", "Cd", "Cd", "Cd", "S", "S", "S", "Cd", "Cd", "Cd", "S", "S", "S", "Cd", "Cd", "Cd", "S", "S", "S", "Cd", "Cd", "Cd", "S", "S", "S", "Cd", "Cd", "Cd", "S", "S", "S", "Cd", "Cd", "Cd", "Cd", "Cd", "S", "S", "S", "La", "La", "Cd", "S", "S", "S", "La", "La", "La", "S", "La", "La", "La", "La", "La", "La", "La", "La", "La", "La", "La", "La"], "cartesian_positions_angstrom": [[-6.25, 3.662, -15.637], [-1.992, 3.613, -15.621], [-4.347, -0.123, -15.691], [-2.18, -1.149, -14.078], [-4.135, 2.352, -14.104], [0.004, 2.349, -13.92], [-4.124, 4.71, -12.405], [-2.114, 1.213, -12.374], [-0.049, 6.658, -11.392], [-1.656, 3.948, -11.312], [-4.686, 0.297, -11.345], [-0.0, 7.222, -8.924], [-2.088, 3.614, -8.862], [-4.174, -0.0, -8.893], [-2.074, 6.03, -8.034], [-4.192, 2.403, -8.036], [0.004, 2.406, -8.038], [-6.256, -1.204, -5.5], [-2.085, 6.019, -5.5], [-4.17, 2.408, -5.5], [-4.17, 0.0, -4.666], [0.0, 0.0, -4.666], [-2.085, 3.612, -4.666], [-4.17, 0.0, -2.112], [0.0, 0.0, -2.112], [-2.085, 3.612, -2.112], [-6.256, -1.204, -1.277], [-2.085, 6.019, -1.277], [-4.17, 2.408, -1.277], [-6.256, -1.204, 1.277], [-2.085, 6.019, 1.277], [-4.17, 2.408, 1.277], [-4.17, 0.0, 2.112], [0.0, 0.0, 2.112], [-2.085, 3.612, 2.112], [-4.17, 0.0, 4.666], [0.0, 0.0, 4.666], [-2.085, 3.612, 4.666], [-6.256, -1.204, 5.5], [-2.085, 6.019, 5.5], [-4.17, 2.408, 5.5], [-4.017, 0.777, 7.858], [-2.709, 3.063, 7.888], [-2.985, 5.606, 8.066], [-6.365, -0.23, 8.072], [-5.963, 3.443, 8.414], [-0.939, 5.399, 10.068], [-5.145, -1.887, 10.081], [-2.989, 1.71, 10.504], [-5.268, 0.506, 11.95], [-3.082, 4.293, 11.939], [-0.84, 0.496, 11.991], [-1.093, 2.938, 13.604], [-3.056, -0.542, 13.592], [-5.061, 2.895, 13.627], [-0.975, 5.364, 15.058], [-5.829, 0.118, 17.019], [-3.175, 1.837, 17.102], [-6.743, 3.864, 16.96], [-3.189, 4.961, 16.857], [-1.026, 1.865, 20.289], [-3.642, -0.089, 20.087], [-1.018, 5.068, 19.757], [-4.601, 3.788, 19.996], [-1.425, -0.339, 23.467], [-5.288, -0.991, 23.451], [-2.416, 3.566, 23.139], [-4.917, 2.108, 22.472]]}, "structure_relaxed_in_r2scan": {"lattice_angstrom": [[0.0, 7.223, 0.0], [-6.256, -3.612, 0.0], [-1.214, 1.664, 41.056]], "species": ["S", "S", "S", "La", "La", "La", "S", "S", "Cd", "Cd", "Cd", "S", "S", "S", "Cd", "Cd", "Cd", "S", "S", "S", "Cd", "Cd", "Cd", "S", "S", "S", "Cd", "Cd", "Cd", "S", "S", "S", "Cd", "Cd", "Cd", "S", "S", "S", "Cd", "Cd", "Cd", "Cd", "Cd", "S", "S", "S", "La", "La", "Cd", "S", "S", "S", "La", "La", "La", "S", "La", "La", "La", "La", "La", "La", "La", "La", "La", "La", "La", "La"], "cartesian_positions_angstrom": [[-6.299, 3.763, -15.511], [-2.009, 3.719, -15.516], [-4.359, -0.04, -15.588], [-2.242, -1.099, -13.896], [-4.133, 2.398, -13.952], [-0.011, 2.439, -13.759], [-4.259, 4.72, -12.215], [-2.049, 1.306, -12.172], [-0.081, 6.559, -11.401], [-1.721, 4.036, -11.343], [-4.551, 0.319, -11.399], [0.006, 7.191, -8.909], [-2.077, 3.6, -8.855], [-4.166, -0.015, -8.893], [-2.073, 6.012, -8.046], [-4.176, 2.387, -8.053], [0.012, 2.383, -8.065], [-6.256, -1.204, -5.5], [-2.085, 6.019, -5.5], [-4.17, 2.408, -5.5], [-4.17, 0.0, -4.666], [0.0, 0.0, -4.666], [-2.085, 3.612, -4.666], [-4.17, 0.0, -2.112], [0.0, 0.0, -2.112], [-2.085, 3.612, -2.112], [-6.256, -1.204, -1.277], [-2.085, 6.019, -1.277], [-4.17, 2.408, -1.277], [-6.256, -1.204, 1.277], [-2.085, 6.019, 1.277], [-4.17, 2.408, 1.277], [-4.17, 0.0, 2.112], [0.0, 0.0, 2.112], [-2.085, 3.612, 2.112], [-4.17, 0.0, 4.666], [0.0, 0.0, 4.666], [-2.085, 3.612, 4.666], [-6.256, -1.204, 5.5], [-2.085, 6.019, 5.5], [-4.17, 2.408, 5.5], [-4.135, 0.868, 7.932], [-2.834, 3.144, 7.947], [-2.987, 5.684, 8.023], [-6.422, -0.249, 8.027], [-5.937, 3.43, 8.392], [-0.98, 5.42, 10.062], [-5.181, -1.856, 10.054], [-3.013, 1.7, 10.582], [-5.387, 0.487, 11.95], [-3.128, 4.352, 11.904], [-0.814, 0.491, 11.958], [-1.166, 2.956, 13.67], [-3.035, -0.523, 13.602], [-5.065, 2.879, 13.669], [-0.987, 5.398, 15.09], [-5.993, 0.13, 17.129], [-3.169, 1.791, 17.189], [-6.665, 3.808, 17.087], [-3.248, 5.038, 16.858], [-1.028, 1.814, 20.464], [-3.785, -0.001, 20.09], [-1.069, 5.26, 19.948], [-4.444, 3.888, 20.191], [-1.553, -0.268, 23.572], [-5.318, -0.96, 23.745], [-2.46, 3.556, 23.357], [-5.039, 2.061, 22.687]]}}], "notes_on_the_results": {"notes": ["in cell 1 the two interfaces together are rich in the semiconductor's anions, as the search could choose among a face's endings and add atoms; a real contact with fewer to draw on could have another barrier", "at electron barriers under 0.18 eV the Fermi level is inside r²SCAN's own conduction band, whose electrons may hold the barrier up", "in its cell the two crystals have mixed, so the interface isn't abrupt: the barrier there is that of the mixed layer found, and not of the contact's own crystal and face, and the interface energy includes the heat of that reaction, as far as this thin cell and short search let it go", "the search could add or remove atoms at the chemical potentials given, as if from a reservoir, and the interface energy includes what that gained; had the two crystals been their only source, with pure elements left over, the same cells would give −3.79 J/m², or less if those elements reacted in turn", "the calculated gap is 0.2 to 0.4 eV narrower than the measured one"]}, "run_times": ["structure search with the learned potential PET-MAD, 3 runs (68 to 150 atoms): 360 to 754 s each on 16 vCPUs (AMD EPYC).", "r²SCAN relaxation in our DFT code (68 atoms): 216 s on 16 vCPUs (Intel Xeon).", "r²SCAN single point in our DFT code (68 atoms): 248 s on 16 vCPUs (Intel Xeon)."]}